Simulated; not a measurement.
{"formula": "Ba3ZnRuIrO9", "space_group": "P-3m1", "property": "a calculation that gave no result", "of": {"calculation": "the dielectric response"}, "method": {"name": "the dielectric response, for the crystal as relaxed in r²SCAN", "program": "dft"}, "notes": ["Perturbation theory here doesn't take r²SCAN with spin. So this calculation moves atoms for the vibrations and the Born charges, and takes the electronic permittivity from HSE06, or failing that from PBEsol. It also repeats the whole in PBEsol, for comparison. But where the gap on the k-mesh is under 0.3 eV, it first relaxes the crystal again, with a U or in PBEsol, and in PBEsol perturbation theory gives everything.", "The remaining notes are on the crystal's structure and ground state.", "The ground state's band edges weren't searched for again with spin–orbit coupling, so its gap with that may be too wide. The ground state's two gaps alone don't show whether spin–orbit coupling has inverted the bands.", "The magnetic orders were compared without spin–orbit coupling, which is strong on Ru and Ir, and can change which is lowest.", "r²SCAN can choose the wrong magnetic order, or give one to a crystal that really has none."], "caution": "The crystal's structure or ground state is in some doubt; see the notes after the results.", "structure": {"cell": {"a": 5.78, "c": 14.242}, "sites": [["Ba", "2c", 0, 0, 0.2488], ["Ba", "2d", "1/3", "2/3", 0.0877], ["Ba", "2d", "1/3", "2/3", 0.4108], ["Zn", "1a", 0, 0, 0], ["Zn", "1b", 0, 0, 0.5], ["Ru", "2d", "1/3", "2/3", 0.6533], ["Ir", "2d", "1/3", "2/3", 0.8443], ["O", "6i", 0.1716, 0.8284, 0.5835], ["O", "6i", 0.1706, 0.8294, 0.9171], ["O", "6i", 0.484, 0.516, 0.7496]], "relaxed_in": "r²SCAN", "starting_structure": "a calculated one from the Materials Project"}, "ground_state": {"method": "r²SCAN", "program": "dft", "energy_above_hull_meV_per_atom": 5, "magnetic_order": "antiferromagnetic"}, "notes_on_the_results": {"notes": ["In r²SCAN the gap is under 0.3 eV, so the crystal was relaxed again in PBEsol+U, with a U of 2.5 eV on Ir and 3.5 eV on Ru. Its cell is then 2.0% smaller, and its gap on the k-mesh is 0.22 eV. This cell's response would need more memory than we allow.", "The remaining notes are on the crystal's structure and ground state.", "In its magnetic order, a distortion strains the crystal by up to 0.3% and shifts atoms by up to 0.02 Å, which is averaged out in the structure that is given.", "Without a U, the gap in r²SCAN of a compound with moments on an open d shell can be several times too narrow."]}, "run_times": {"this_calculation": ["PBEsol+U single point, 9 runs (60 atoms, spin-polarised): from 12 s (15 k-points) to 72 s (64 k-points) on 16 vCPUs (Intel Xeon), summing to 5.2 min.", "PBEsol+U search for the lowest filling of the orbitals (60 atoms, 6 k-points, spin-polarised, light settings): 5.5 min on 16 vCPUs (Intel Xeon).", "PBEsol+U relaxation (60 atoms, 25 k-points, spin-polarised, 7 steps): 37 s on 16 vCPUs (Intel Xeon).", "PBEsol+U single point with band energies, 2 runs (60 atoms, 64 k-points, spin-polarised): 81 s (bands at 44 k-points) and 3.2 min (bands at 67 k-points) on 16 vCPUs (Intel Xeon).", "PBEsol+U DFPT Γ-point phonons, permittivity and Born charges with their ground state, out of memory (60 atoms, 64 k-points, spin-polarised): 26 min on 16 vCPUs (Intel Xeon).", "Together these used 11 vCPU-hours."]}}